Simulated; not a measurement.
{"formula": "SrCu2O4", "space_group": "I4_1/a", "property": "electronic permittivity and Born charges", "method": {"name": "HSE06 perturbation theory, with the ions held, on the structure from r²SCAN", "program": "dft", "known_error": "In our tests of HSE06 on 19 crystals without moments, the electronic permittivity was typically 2% from the measured one, and at worst 35% too low."}, "notes": ["The indices and the reflectance, at normal incidence, hold well below the gap and above the vibrations, and the polarisability is by Clausius and Mossotti's relation. A single permittivity is a mean over directions, and the single index and the reflectance follow from the mean electronic permittivity. The principal indices are listed lowest first, and the birefringence is their spread.", "Tensors have x along a and y in the plane of a and b, and a Born tensor is that of the atom at its site's listed position, with a row for each direction of the field.", "The structure's stability wasn't tested in HSE06.", "The remaining notes are on the crystal's structure and ground state.", "In our tests on oxides and fluorides of Cu or Ag that is beyond divalent, the gap in r²SCAN was typically 45 to 65% narrower than HSE06's, which may itself be too wide."], "caution": "Some of these results are doubtful; see the notes after them.", "structure": {"origin_choice": 2, "cell": {"a": 5.954, "c": 9.463}, "sites": [["Sr", "4a", 0, 0.25, 0.125], ["Cu", "8d", 0, 0, 0.5], ["O", "16f", 0.1425, 0.0103, 0.3282]], "relaxed_in": "r²SCAN", "starting_structure": "a calculated one, made by putting other elements into a structure from the Materials Project or the Crystallography Open Database and relaxing it with the learned potential PET-OMat"}, "values": {"electronic_permittivity": 6.24, "refractive_index": 2.5, "principal_refractive_indices": [2.283, 2.283, 2.881], "birefringence": 0.598, "reflectance_below_the_gap": 0.183, "electronic_polarisability_Å3_per_formula_unit": 12.7, "electronic_permittivity_tensor": [[5.21, 0, 0], [0, 5.21, 0], [0, 0, 8.3]], "born_charges_e": [{"site": "Sr", "mean": 2.55, "tensor": [[2.61, -0.05, 0], [0.05, 2.61, 0], [0, 0, 2.44]]}, {"site": "Cu", "mean": 2.07, "tensor": [[2.52, 0.61, -0.28], [0.65, 0.99, 0.94], [0.89, 0.46, 2.7]]}, {"site": "O", "mean": -1.67, "tensor": [[-1.42, 0.49, 0.53], [0.45, -1.64, -0.71], [0.62, -0.79, -1.96]]}]}, "ground_state": {"method": "r²SCAN", "program": "dft", "energy_above_hull_meV_per_atom": 0, "magnetic_order": "none"}, "notes_on_the_results": {"notes": ["Where the gap without exact exchange is narrow or closed, as it is here, HSE06's electronic permittivity can be far off."]}, "run_times": {"this_property": ["HSE06 single point (14 atoms, 4×4×4 k-mesh): 27 s on 16 vCPUs (AMD EPYC).", "HSE06 DFPT permittivity and Born charges with their ground state (14 atoms, 4×4×4 k-mesh): 13 min on 16 vCPUs (Intel Xeon).", "Together these used 3.6 vCPU-hours."]}}